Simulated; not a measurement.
{"formula": "Gd3AlVS7", "space_group": "P6_3", "property": "orbital make-up of the electronic states", "method": {"name": "r²SCAN, with Löwdin's projections of the states", "program": "our DFT code", "known_error": "In our tests on 61 crystals, our DFT code and VASP agreed within 0.05 eV on a centre and 1 point on a share nine times in ten, but another choice of orbitals often changes a share by 10 to 60% of itself, and typically moves a centre by 0.1 eV, or by 0.3 for an early metal's d and 0.7 for a metal's p."}, "notes": ["Our DFT code projects the states on free atoms' orbitals, made orthogonal by Löwdin's method, and our own script averages over energy, so counts and shares are approximate.", "A shell's centre is the mean energy of the middle 80% of its filled states, over all its element's atoms, and its marks are the means around their 10% and 90% points. Its count includes its share of the bonds, so a formally empty shell has one too.", "r²SCAN puts Gd's filled 4f states about 3 eV too high, and its empty ones too low.", "The shares of the highest filled and the lowest empty state are means over any states that are degenerate with them. Those within 0.3 eV can differ, since a flatter band nearby can outweigh that state.", "The rest of the states lies in shells that aren't named, such as most elements' outer s, or in no orbital, as between the atoms. Most metals' empty p shells aren't projected on, so their neighbours' counts and shares take in part of that weight.", "The d shell of Gd is wide enough to take in part of the neighbours' states, so its weight in the filled states can be too high.", "These states are calculated without spin–orbit coupling, which would split Gd 4f.", "The remaining notes are on the crystal's structure and ground state.", "r²SCAN can choose the wrong magnetic order, or give one to a crystal that really has none."], "caution": "The crystal's structure or ground state is in some doubt; see the notes after the results.", "values": {"filled_shells": {"Gd 5d": {"electrons_per_atom": 1.8, "centre_eV": null, "lower_mark_eV": null, "upper_mark_eV": -2.1}, "Gd 4f": {"electrons_per_atom": 7.1, "centre_eV": -5.56, "lower_mark_eV": -5.6, "upper_mark_eV": -5.4}, "Al 3p": {"electrons_per_atom": 1.6, "centre_eV": null, "lower_mark_eV": null, "upper_mark_eV": -2.9}, "V 3d": {"electrons_per_atom": 3.8, "centre_eV": -1.43, "lower_mark_eV": -4.9, "upper_mark_eV": -0.2}, "S 3p": {"electrons_per_atom": 4.7, "centre_eV": -3.4, "lower_mark_eV": -5.3, "upper_mark_eV": -2.0}}, "shares_within_0.3_eV_of_the_valence_band_top_percent": {"V 3d": 75, "S 3p": 17, "Gd 5d": 5, "Gd 4f": 1, "the rest": 2}, "shares_within_0.3_eV_of_the_conduction_band_bottom_percent": {"Gd 4f": 91, "Gd 5d": 5, "V 3d": 2, "S 3p": 1, "the rest": 2}, "shares_of_the_highest_filled_state_percent": {"V 3d": 73, "S 3p": 21, "Gd 5d": 4, "Gd 4f": 1, "the rest": 1}, "shares_of_the_lowest_empty_state_percent": {"Gd 4f": 40, "Gd 5d": 34, "V 3d": 13, "S 3p": 4, "the rest": 8}}, "structure": {"cell": {"a": 9.707, "c": 6.17}, "sites": [["Gd", "6c", 0.1535, 0.3782, 0], ["Al", "2b", "1/3", "2/3", 0.4246], ["V", "2a", 0, 0, 0.3363], ["S", "2b", "1/3", "2/3", 0.786], ["S", "6c", 0.1006, 0.2347, 0.5891], ["S", "6c", 0.0925, 0.5707, 0.273]], "relaxed_in": "r²SCAN", "starting_structure": "a calculated one from the Materials Project"}, "ground_state": {"method": "r²SCAN", "program": "our DFT code", "energy_above_hull_meV_per_atom": 0, "magnetic_order": "antiferromagnetic", "kind_of_order_is_decided_in_this_method": false}, "notes_on_the_results": {"notes": ["Part of Gd 5d lies far down, among the s bands, which pull its lower mark down to −13.1 eV, and can pull its centre too, which comes out at −4.71 eV, so neither is given as a value.", "Part of Al 3p lies far down, among the s bands, which pull its lower mark down to −13.3 eV, and can pull its centre too, which comes out at −7.64 eV, so neither is given as a value.", "Energies are from the valence-band top, and states are counted down to −12 eV, or −17 for Gd 5d, Al 3p, V 3d and S 3p. A shell may have gaps between its marks, so its centre is a mean and needn't be a level. Weight in a distant band can pull a mark far out, and the centre too.", "The remaining notes are on the crystal's structure and ground state.", "The magnetic order is undecided, since the lowest states are too close to rank with confidence.", "Without a U, the gap in r²SCAN of a compound with moments on an open d shell can be several times too narrow."]}, "run_times": {"this_property": ["Our DFT code, r²SCAN single point with density of states (24 atoms, 36 k-points, 441-point k-mesh for the density of states, spin-polarised): 15 min on 16 vCPUs (AMD EPYC)."]}}